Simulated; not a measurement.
{"formula": "K2Al2As2O7", "space_group": "P-3m1", "property": "effective masses", "method": {"name": "r²SCAN without spin–orbit coupling or phonons, as the bare bands' conductivity masses, averaged over each edge's carriers at 300 K", "program": "The DFT code and BoltzTraP2 26.3.1", "known_error": "We have no test on bands as narrow as its holes', whose masses depend strongly on the functional, and whose real carriers often hop as small polarons, while in our tests the electrons' masses of 12 semiconductors were 8% off HSE06's."}, "notes": ["A carrier's mass is the harmonic mean over directions.", "The distance to the next band is the least at one k-point, among the states within 0.1 eV of the edge.", "Coordinates of k are in the reciprocal axes of the conventional cell.", "The remaining notes are on the crystal's structure and ground state.", "The gap in r²SCAN is typically 20 to 30% too narrow, by our tests."], "caution": "The crystal's structure or ground state is in some doubt; see the notes after the results.", "structure": {"cell": {"a": 5.469, "c": 8.164}, "sites": [["K", "2d", "1/3", "2/3", 0.4058], ["Al", "2c", 0, 0, 0.2073], ["As", "2d", "1/3", "2/3", 0.8231], ["O", "1a", 0, 0, 0], ["O", "6i", 0.1732, 0.8268, 0.7092]], "relaxed_in": "r²SCAN", "starting_structure": "a calculated one, made by putting other elements into a structure from the Materials Project or the Crystallography Open Database and relaxing it with the learned potential PET-OMat"}, "values": {"electron_mass_mₑ": 1.1, "electron_masses_by_direction_mₑ": {"in the ab plane": 1.1, "along c": 0.94}, "electron_density_of_states_mass_mₑ": 1.6, "effective_density_of_conduction_states_at_300_K_per_cm3": 5.1e+19, "conduction_bottom_at": "K", "distance_to_the_next_conduction_band_eV": 0.8, "hole_mass_mₑ": 5.7, "hole_masses_by_direction_mₑ": {"in the ab plane": 8.7, "along c": 3.4}, "hole_density_of_states_mass_mₑ": 15, "effective_density_of_valence_states_at_300_K_per_cm3": 1.5e+21, "valence_top_at": "near k = (0.2, 0.2, 0)", "distance_to_the_next_valence_band_eV": 0.0}, "ground_state": {"method": "r²SCAN", "program": "dft", "energy_above_hull_meV_per_atom": 0, "magnetic_order": "none"}, "notes_on_the_results": {"notes": ["The remaining notes are on the crystal's structure and ground state.", "Learned potentials relaxed some other structures of this formula and put them higher, and DFT didn't calculate them, so one may still be lower."]}, "run_times": {"this_property": ["r²SCAN single point with band energies, 2 runs (13 atoms, 75 k-points): 6 s (bands at 1 k-point) and 10 s (bands at 38 k-points) on 4 vCPUs (Intel Xeon).", "r²SCAN single point with band energies, 4 runs (13 atoms, 75 k-points): from 7 s (bands at 227 k-points) to 10 s (bands at 320 k-points) on 16 vCPUs (AMD EPYC), summing to 32 s.", "BoltzTraP2, band interpolation and Boltzmann transport (13 atoms, 4 bands, 431 irreducible k-points): 4 s on 4 vCPUs (Intel Xeon).", "Together these used 9.9 vCPU-minutes."]}}